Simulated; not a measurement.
{"material": "amorphous Co₇₂Ta₁₂B₁₁Fe₅", "nominal_atomic_percent": {"B": 11.0, "Co": 72.0, "Fe": 5.0, "Ta": 12.0}, "how_its_cells_were_made": "The learned potential PET-OMat-S 1.0 cooled 4 melts of about 100 atoms (starting temperature 3500 to 4000 K) at 95 to 110 K/ps, with its pressure corrected to DFT's, to 45% of their starting temperature, and then to 300 K in a few ps. VASP, in r²SCAN at one k-point, with collinear spin from a ferromagnetic start, then relaxed each glass's atoms and volume at 0 K. So fast a quench leaves more disorder than a real glass has, and the composition may really crystallise or unmix.", "cell": "Number 3 of 4. One cell's values scatter about the glass's.", "atoms_in_the_cell": {"B": 11, "Co": 71, "Fe": 5, "Ta": 12}, "structure": {"method": "A learned potential's quench, relaxed in r²SCAN by VASP.", "cubic_cell_side_angstrom": 10.319, "positions_angstrom": {"B": [[8.67, 9.94, 9.25], [3.5, 9.93, 9.49], [2.64, 5.12, 6.31], [2.17, 5.63, 9.31], [3.54, 2.68, 3.56], [4.03, 2.62, 7.53], [7.8, 3.48, 9.87], [8.08, 5.21, 9.51], [5.86, 5.81, 2.13], [8.95, 7.48, 5.79], [4.64, 5.72, 8.26]], "Co": [[9.17, 6.27, 7.74], [7.14, 5.01, 7.15], [5.75, 3.81, 8.78], [7.48, 10.29, 7.55], [3.72, 2.36, 9.48], [3.06, 6.61, 4.84], [6.93, 9.07, 9.58], [9.13, 0.66, 0.7], [4.17, 9.37, 2.72], [9.43, 5.75, 3.96], [2.97, 2.78, 1.55], [5.2, 6.6, 6.48], [2.09, 8.84, 4.07], [0.24, 1.85, 2.1], [3.87, 0.59, 0.83], [8.21, 2.76, 1.56], [7.25, 7.79, 7.22], [8.38, 8.8, 1.18], [5.02, 2.34, 5.06], [1.76, 3.8, 10.22], [7.33, 6.46, 5.1], [10.14, 9.0, 4.97], [3.23, 4.3, 8.19], [1.12, 4.81, 4.94], [0.3, 9.58, 2.31], [5.31, 5.86, 4.12], [5.47, 10.04, 6.27], [9.76, 1.13, 8.36], [4.01, 6.97, 2.26], [1.52, 2.48, 8.26], [2.68, 4.9, 2.75], [9.23, 3.84, 8.38], [10.31, 7.39, 1.2], [8.62, 7.45, 9.58], [6.87, 3.89, 5.13], [4.7, 1.41, 2.73], [0.87, 7.16, 9.05], [7.6, 1.56, 9.39], [5.85, 1.84, 7.41], [1.18, 6.85, 3.19], [3.52, 0.64, 7.63], [6.78, 2.24, 3.25], [9.01, 7.85, 3.36], [9.19, 0.64, 5.96], [6.22, 7.12, 0.64], [6.51, 0.12, 1.43], [7.62, 9.0, 5.24], [6.69, 4.69, 0.65], [1.9, 6.13, 0.9], [3.6, 4.3, 4.71], [8.06, 2.61, 6.95], [5.41, 0.46, 9.24], [3.66, 7.13, 9.86], [3.19, 8.64, 6.25], [0.65, 0.77, 4.34], [0.15, 2.69, 6.35], [4.89, 8.87, 0.56], [7.12, 1.29, 5.37], [2.55, 2.69, 6.14], [9.93, 2.8, 10.24], [9.24, 4.75, 6.01], [10.09, 5.39, 10.01], [6.42, 6.31, 8.9], [4.85, 8.23, 4.72], [2.28, 0.67, 2.57], [2.17, 8.91, 8.46], [7.51, 4.74, 3.06], [5.95, 10.3, 3.94], [0.07, 9.25, 9.92], [2.91, 6.63, 7.62], [4.91, 4.25, 6.53]], "Fe": [[8.34, 6.19, 1.39], [5.11, 3.92, 2.76], [9.45, 8.86, 7.51], [0.96, 4.84, 7.63], [1.57, 2.83, 3.85]], "Ta": [[9.18, 2.9, 4.18], [4.21, 4.92, 0.31], [5.74, 2.39, 0.63], [0.25, 4.5, 2.07], [2.28, 8.66, 1.02], [8.46, 0.21, 3.23], [3.37, 0.51, 4.86], [4.83, 8.45, 8.17], [0.93, 7.14, 6.19], [1.53, 0.96, 10.2], [1.22, 0.13, 6.82], [6.57, 8.0, 2.91]]}}, "density": {"method": "The volume that VASP's r²SCAN gave after the learned potential's quench.", "known_error": "Against 31 measured amorphous metals it was 3% high on average, and its root-mean-square error in a change was 9%.", "g_per_cm3": 10.2}}